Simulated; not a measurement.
{"formula": "Ir2ZrAl", "space_group": "I4/mmm", "property": "relaxed structure and formation energy", "method": {"name": "r²SCAN", "program": "our DFT code", "known_error": "On alloys and other crystals with few anions or none in our tests, it missed measured formation enthalpies by 0.05 eV per atom and volumes by 1.5% on average. Its competing phases and elements may have used any of our builds. Put on one zero, their energies agreed within 0.13 meV per atom in nine of ten, but about one magnetic run in fifty ended in another state."}, "notes": ["A learned potential took the relaxation's first steps, and DFT finished it. No distortion of lower symmetry was looked for, except any that an order of spins or orbitals brings, so the crystal may be unstable against one.", "The values with spin–orbit coupling rest on a further run, with no atom moved. All the others leave it out. In our tests on six compounds, our DFT code and VASP differed by 0.01 eV per atom on average in the coupling's effect on the formation energy.", "The hull is built from a list of measured and predicted phases of these elements, in the same method. Most of those were relaxed by a learned potential and then loosely by DFT, which in a few left the potential's cell as it was.", "In our tests the cohesive energies of 22 transition metals missed by 0.4 eV per atom on average, and a compound carries its elements' errors in proportion.", "The states at the Fermi level are averaged over about 0.1 eV.", "The formation energy is relative to fcc Ir, ω-Zr (lower in r²SCAN than its usual form) and fcc Al."], "values": {"formation_energy_eV_per_atom": -1.004, "energy_above_hull_meV_per_atom": 10, "cohesive_energy_eV_per_atom": 6.89, "band_gap_eV": 0.0, "states_at_fermi_level_per_eV_per_atom": 0.2, "unenhanced_sommerfeld_coefficient_mJ_per_K2_per_mol_of_atoms": 0.47, "density_g_per_cm3": 13.22, "volume_Å3_per_atom": 15.79, "magnetic_order": "none", "formation_energy_with_spin_orbit_eV_per_atom": -0.981, "band_gap_with_spin_orbit_eV": 0.0, "states_at_fermi_level_with_spin_orbit_per_eV_per_atom": 0.22, "dimensions_of_bonding": 3, "is_polar": false, "nearest_neighbours_Å": {"Ir–Al": 2.75, "Ir–Zr": 2.75}, "neighbours": {"Ir": "4 Zr at 2.75 Å, 4 Al at 2.75 Å and 4 Ir at 3.00 Å [cuboctahedron]", "Zr": "8 Ir at 2.75 Å and 4 Al at 3.00 Å [cuboctahedron]", "Al": "8 Ir at 2.75 Å and 4 Zr at 3.00 Å [cuboctahedron]"}, "lowest_mixture_of_other_formulas": [{"formula": "ZrIr5Al4", "space_group": "P4/mmm", "share_of_atoms": 0.625, "formation_energy_eV_per_atom": -1.04, "structure_is_from": "Alexandria"}, {"formula": "ZrIr", "space_group": "Cmcm", "share_of_atoms": 0.375, "formation_energy_eV_per_atom": -0.972, "structure_is_from": "the Materials Project"}], "energy_above_that_mixture_meV_per_atom": 10}, "structure": {"cell": {"a": 4.243, "c": 7.014}, "sites": [["Ir", "4d", 0, 0.5, 0.25], ["Zr", "2a", 0, 0, 0], ["Al", "2b", 0, 0, 0.5]], "relaxed_in": "r²SCAN", "before_relaxation": {"source": "a calculated one from the Alexandria database", "space_group": "I4/mmm", "cell": {"a": 4.258, "c": 7.102}, "sites": [["Ir", "4d", 0, 0.5, 0.25], ["Zr", "2a", 0, 0, 0], ["Al", "2b", 0, 0, 0.5]]}}, "notes_on_the_results": {"notes": ["Learned potentials relaxed some other structures of this formula and put them higher, and DFT didn't calculate them. The nearest is in space group Fm-3m, and is estimated to lie about 80 meV per atom higher.", "The relaxed crystal is itself among the listed phases, one from Alexandria.", "No lower state came from starting with parallel spins."]}, "run_times": {"relaxation_and_ground_state": ["The learned potential PET-MAD, first guess at the structure, which DFT may not use (4 atoms): 13 s on 4 vCPUs (Intel Xeon).", "Our DFT code, r²SCAN single point, 4 runs (4 atoms): from 6 s (600 k-points, light settings) to 8 s (600 k-points, spin-polarised, light settings) on 4 vCPUs (AMD EPYC), summing to 28 s.", "Our DFT code, r²SCAN relaxation (4 atoms, 600 k-points, 5 steps): 12 s on 4 vCPUs (AMD EPYC).", "Our DFT code, r²SCAN relaxation (4 atoms, 3,456 k-points, 3 steps): 8 s on 16 vCPUs (AMD EPYC).", "Our DFT code, r²SCAN single point with band energies (4 atoms, 9×9×9 k-mesh, bands at 301 k-points): 10 s on 4 vCPUs (AMD EPYC).", "Our DFT code, r²SCAN single point with density of states (4 atoms, 14×14×14 k-mesh): 14 s on 4 vCPUs (AMD EPYC).", "Our DFT code, r²SCAN+SOC single point with density of states (4 atoms, 14×14×14 k-mesh): 14 s on 16 vCPUs (AMD EPYC).", "Together these used 11 vCPU-minutes."]}}